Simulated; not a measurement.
{"formula": "K2Sn(NH2)6", "space_group": "R-3", "property": "point defect", "of": {"defect": "Sb on Sn's site"}, "method": {"name": "r²SCAN supercell at one k-point, searched from several starting structures in PBEsol, corrected for its size, and set against HSE06's band edges", "program": "VASP 6.6.1, with our DFT code for the band edges and the permittivity, and pydefect 0.10.1 for the correction"}, "notes": ["Charges from +1 to −1 were calculated, in a supercell of 84 atoms whose images lie 9.9 Å apart. There, at one mean-value k-point, away from Γ, VASP relaxed twelve defect structures with PBEsol, and then, with r²SCAN, the best at each charge that the defect held. A relaxation stops, often at its first step in the second functional, once it is predicted to gain under 4 meV more in the first or 8 meV in the second, and that gain is counted. One that runs out of steps may have up to 50 meV left. The size correction (after Kumagai and Oba) uses a static permittivity of 4.7 to 5.3 by axis.", "The remaining notes are on the crystal's structure and ground state.", "The gap in r²SCAN is typically 20 to 30% too narrow, by our tests."], "caution": "Some of these results are doubtful; see the notes after them.", "structure": {"cell": {"a": 6.317, "c": 20.026}, "sites": [["K", "6c", 0, 0, 0.178], ["Sn", "3a", 0, 0, 0], ["N", "18f", 0.003, 0.2795, 0.0657], ["H", "18f", 0.0421, 0.7636, 0.2957], ["H", "18f", 0.0692, 0.5534, 0.2584]], "relaxed_in": "r²SCAN", "starting_structure": "a calculated one from the Materials Project"}, "values": {"host_band_gap_eV": 3.84, "stable_charges": null, "transition_levels": [{"charges": "+1/0", "above_valence_band_eV": null, "below_conduction_band_eV": null}, {"charges": "0/-1", "above_valence_band_eV": null, "below_conduction_band_eV": null}], "formation_energy_with_fermi_level_at_valence_band_top_eV": {"+1": -0.8, "0": null, "-1": 5.62}, "formation_energy_with_fermi_level_in_mid_gap_eV": null, "growth_for_these_energies": {"chemical_potentials_from_elements_at_0_K_eV": {"Sb": -0.59, "Sn": -0.04}, "in_equilibrium_with": ["solid K₆Sn₂₅ from the Materials Project", "solid K(NH₃)₂NH₂ from the Materials Project", "solid KSn from the Materials Project", "solid K₂SnSb (structure by analogy)"]}, "unpaired_electrons": {"+1": 0, "0": 1, "-1": 0}}, "ground_state": {"method": "r²SCAN", "program": "our DFT code", "energy_above_hull_meV_per_atom": 0, "magnetic_order": "none"}, "notes_on_the_results": {"notes": ["Aligned by the mean electrostatic potential, HSE06's valence-band top lies 0.60 eV below r²SCAN's, and its conduction-band bottom 0.27 eV above r²SCAN's, whose gap is 2.96 eV with the supercell's settings. These values leave out spin–orbit coupling, which hardly changes the ground state's gap. Unless it is said below, a deep level stays put while those edges move, so its depth changes by that edge's shift.", "The charges' crossing (+1/−1) lies 3.21 eV above the valence-band top.", "At a charge of +1, it has 6 N at 2.11 Å and 12 H at 2.60 to 2.63 Å, where Sn had 6 N at 2.19 Å and 12 H at 2.67 Å. At a charge of −1, it has 5 N at 2.14 to 2.34 Å and 10 H at 2.60 to 2.82 Å, where Sn had 6 N at 2.19 Å and 12 H at 2.67 Å (of which 1 N is now 4.00 Å away and 2 H are now 3.05 to 4.40 Å away), and lies 0.3 Å off the site, and one N atom has moved 2.1 Å away from the defect's site. At a charge of 0 the defect has the localised electron. 31% of its orbital is on one Sb, with 58% in all on six N nearby. The Sb's 6 bonds to N, of 2.11 Å, lengthen by between 0.15 and 0.17 Å.", "By these energies the crystal can't form from H₂ and N₂ at 1000 K and 1 bar (−0.71 eV for H and −1.03 eV for N), so the growth that needs the least of those gases is taken, whether or not it is the best.", "The following capture's numbers are only for information, and aren't settled, since the energy of one of its two charges isn't. At a charge of 0 the defect can capture a hole from the valence-band top, which frees 2.74 eV. The atoms then move, by 1.7 amu^½ Å in mass-weighted distance, and give 1.22 eV to phonons, so the emission peaks at 1.52 eV. Of that relaxation, 0.30 eV is the correction for the cell's size, mostly for the ions' polarisation beyond it. The motion and its forces are only those within the cell. By the forces that set off that motion, the phonons' mean energy is 50 meV, and so the Huang–Rhys factor is 24. That makes the band 0.58 eV wide at half its height in the cold, and 0.67 eV at 300 K. The two states' parabolas cross 0.47 eV up, which is the classical barrier to capture without light. Any error in HSE06's gap passes into these energies.", "At a charge of 0 the electron is loosely trapped. In our tests such ones came out up to 1.1 eV deeper than in HSE06, so that charge's energy and levels aren't settled. That charge may be the lowest in mid-gap, so the energy there isn't settled.", "These numbers aren't settled, and are only for information. The charges that came out stable are +1, 0 and −1. With the Fermi level at the valence-band top, the formation energy came out at 1.94 eV at a charge of 0. A localised carrier's energy is from an orbital of the distorted cell without it, and moves with its band edge from r²SCAN to HSE06. Counted from the valence-band top, the runs put the level (+1/0) at 2.74 eV and the level (0/−1) at 3.68 eV. In mid-gap the formation energy came out at 1.12 eV.", "With the Fermi level less than 0.80 eV above the valence-band top its energy is below zero, so it would form until it had pushed the Fermi level back.", "Only the nearest neighbours are listed, so longer bonds may be left out. HSE06 often makes so wide a gap too narrow, by a few tenths of an eV or, in the widest, by over 2 eV, so levels may lie further from one edge or both than is given, and one just inside the true gap may be missed. The edges' error also passes into the formation energies of charged states, and of those with a shallow or localised carrier."], "on_the_method": {"known_error": "Twenty donors' levels were 0.15 eV from measured ones on average, but the seven deeper than 0.1 eV were 0.4 off and the worst 1.4; formation energies were 0.5 eV off for Schottky and Frenkel pairs, nearly all in halides, and a like calculation of neutral oxygen vacancies was 0.8 eV off."}}, "run_times": {"this_property": ["Our DFT code, r²SCAN single point (21 atoms, 50 k-points): 6 s on 4 vCPUs (AMD EPYC).", "Our DFT code, HSE06 single point (21 atoms, 50 k-points): 31 s on 16 vCPUs (AMD EPYC).", "Our DFT code, r²SCAN single point with band energies (21 atoms, 98 k-points, bands at 4 k-points): 9 s on 4 vCPUs (AMD EPYC).", "Our DFT code, r²SCAN DFPT Γ-point phonons, permittivity and Born charges with their ground state (21 atoms, 81 k-points, further k-points of its own for the field's response): 32 s on 16 vCPUs (AMD EPYC).", "pydefect, finite-size charge corrections, 19 runs: 2 to 4 s each on 4 vCPUs (AMD EPYC), summing to 53 s.", "Its runs, timed or not, include those on the perfect crystal, and any on an element, but not those behind its hull of competing phases."]}}